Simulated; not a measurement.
{"series": "added O, on bare Nb(110)", "what_changes": "the coverage", "about": "These values are gathered from the members' own records, and the series may have further members that aren't given here. A pair of members is compared in the methods that have both. The methods disagree on it if two put it in opposite orders, each by more than any stated margin, and it's otherwise too close to tell if one is within that margin. Signs are counted likewise. A percentage is null where the mean size is within the margin. Agreement between methods doesn't show that they're right.", "quantities": [{"quantity": "the mean energy of 1/2 O₂(g) → O(surface), in eV", "methods_and_checks": ["r²SCAN+rVV10, on the lowest structures that a search on learned potentials and DFT's relaxations found. A mean or a change counts from the starting surface. RPBE and rev-vdW-DF2 are single points on the r²SCAN+rVV10 structures and lattice, and of those only rev-vdW-DF2 has dispersion. The cell keeps the untreated lattice, so a modified layer can be strained. Energies have no zero-point, thermal or spin–orbit terms, and none is a barrier. Against measurements, r²SCAN+rVV10 overbound atoms on metals by a mean 12% of their bonds (28% for halogens), where RPBE erred by 5%, and its shifts of levels were off by 38%. Both missed our marks."], "members": [{"member": "1.1 per nm², or 1/12 for each (1×1) cell of the unreconstructed face", "note": "The added atoms lie on the surface, and break none of its back bonds.", "r²SCAN+rVV10": -5.16, "RPBE": -4.42, "rev-vdW-DF2": -4.87}, {"member": "3.3 per nm², or 1/4 for each (1×1) cell of the unreconstructed face", "note": "The added atoms lie on the surface, and break none of its back bonds.", "r²SCAN+rVV10": -5.26, "RPBE": -4.52, "rev-vdW-DF2": -4.98}, {"member": "4.3 per nm², or 1/3 for each (1×1) cell of the unreconstructed face", "note": "The added atoms lie on the surface, and break none of its back bonds.", "r²SCAN+rVV10": -5.24, "RPBE": -4.51, "rev-vdW-DF2": -4.97}, {"member": "6.5 per nm², or 1/2 for each (1×1) cell of the unreconstructed face", "note": "The added atoms lie on the surface, and break none of its back bonds.", "r²SCAN+rVV10": -5.18, "RPBE": -4.41, "rev-vdW-DF2": -4.92}, {"member": "9.8 per nm², or 3/4 for each (1×1) cell of the unreconstructed face", "note": "The added atoms lie on the surface, and break none of its back bonds.", "r²SCAN+rVV10": -4.98, "RPBE": -4.21, "rev-vdW-DF2": -4.73}, {"member": "13.0 per nm², or 1 for each (1×1) cell of the unreconstructed face", "note": "Back bonds broken in the cell: 0. Added atoms that lie beneath a neighbour: 3.", "r²SCAN+rVV10": -4.83, "RPBE": -4.0, "rev-vdW-DF2": -4.56}, {"member": "19.6 per nm², or 3/2 for each (1×1) cell of the unreconstructed face", "note": "Back bonds broken in the cell: 6. Added atoms that lie beneath a neighbour: 6. New bonds among the surface's own atoms: 6 Nb–Nb.", "r²SCAN+rVV10": -4.84, "RPBE": -3.98, "rev-vdW-DF2": -4.59}, {"member": "26.1 per nm², or 2 for each (1×1) cell of the unreconstructed face", "note": "Back bonds broken in the cell: 12. Added atoms that lie beneath a neighbour: 12. Atoms other than H, N, O, S and halogens that lie over 1.2 Å from the starting places that they best match: 18 Nb (up to 1.8 Å). With so many moved, another matching of the atoms could give far fewer broken and new bonds. New bonds among the surface's own atoms: 12 Nb–Nb.", "r²SCAN+rVV10": -4.68, "RPBE": -3.79, "rev-vdW-DF2": -4.43}], "agreement": {"margin": 0.03, "all methods": {"on_each_member's_sign": {"agree": 8, "disagree": 0}, "on_each_pair's_order": {"agree": 25, "disagree": 0, "too_close_to_tell": 3}}, "RPBE against r²SCAN+rVV10": {"on_each_member's_sign": {"agree": 8, "disagree": 0}, "on_each_pair's_order": {"agree": 25, "disagree": 0, "too_close_to_tell": 3}, "mean_difference": 0.791, "mean_absolute_difference_as_percent_of_the_mean_size": 15.8, "mean_absolute_difference_in_changes_between_members_as_percent_of_their_mean_size": 27.2}, "rev-vdW-DF2 against r²SCAN+rVV10": {"on_each_member's_sign": {"agree": 8, "disagree": 0}, "on_each_pair's_order": {"agree": 25, "disagree": 0, "too_close_to_tell": 3}, "mean_difference": 0.265, "mean_absolute_difference_as_percent_of_the_mean_size": 5.3, "mean_absolute_difference_in_changes_between_members_as_percent_of_their_mean_size": 6.8}}}, {"quantity": "the change of the work function, in eV", "methods_and_checks": [{"for": ["1.1 per nm², or 1/12 for each (1×1) cell of the unreconstructed face", "3.3 per nm², or 1/4 for each (1×1) cell of the unreconstructed face", "4.3 per nm², or 1/3 for each (1×1) cell of the unreconstructed face", "6.5 per nm², or 1/2 for each (1×1) cell of the unreconstructed face", "9.8 per nm², or 3/4 for each (1×1) cell of the unreconstructed face"], "about": "r²SCAN+rVV10, on the lowest structures that a search on learned potentials and DFT's relaxations found. A mean or a change counts from the starting surface. RPBE and rev-vdW-DF2 are single points on the r²SCAN+rVV10 structures and lattice, and of those only rev-vdW-DF2 has dispersion. The cell keeps the untreated lattice, so a modified layer can be strained. Energies have no zero-point, thermal or spin–orbit terms, and none is a barrier. Against measurements, r²SCAN+rVV10 overbound atoms on metals by a mean 12% of their bonds (28% for halogens), where RPBE erred by 5%, and its shifts of levels were off by 38%. Both missed our marks."}, {"for": ["13.0 per nm², or 1 for each (1×1) cell of the unreconstructed face", "19.6 per nm², or 3/2 for each (1×1) cell of the unreconstructed face", "26.1 per nm², or 2 for each (1×1) cell of the unreconstructed face"], "about": "r²SCAN+rVV10, on the lowest structures that a search on learned potentials and DFT's relaxations found. A mean or a change counts from the starting surface. RPBE and rev-vdW-DF2 are single points on the r²SCAN+rVV10 structures and lattice, and of those only rev-vdW-DF2 has dispersion. The cell keeps the untreated lattice, so a modified layer can be strained. Energies have no zero-point, thermal or spin–orbit terms, and none is a barrier. Against measurements, r²SCAN+rVV10 overbound atoms on metals by a mean 12% of their bonds (28% for halogens), where RPBE erred by 5%, and its shifts of levels were off by 38%. Both missed our marks. A rebuilt layer's shift of levels depends on the structure that its search ended in, which all the methods share. In 76 such layers a second search moved it by a mean 22% (0.24 eV) in r²SCAN+rVV10, and by up to 2 eV, with a change of sign. It moved 78 plain overlayers' shifts by a mean 4%, and seven of those by 0.05 to 0.5 eV."}], "members": [{"member": "1.1 per nm², or 1/12 for each (1×1) cell of the unreconstructed face", "r²SCAN+rVV10": -0.09, "RPBE": -0.08, "rev-vdW-DF2": -0.05}, {"member": "3.3 per nm², or 1/4 for each (1×1) cell of the unreconstructed face", "r²SCAN+rVV10": -0.3, "RPBE": -0.25, "rev-vdW-DF2": -0.19}, {"member": "4.3 per nm², or 1/3 for each (1×1) cell of the unreconstructed face", "r²SCAN+rVV10": -0.38, "RPBE": -0.32, "rev-vdW-DF2": -0.24}, {"member": "6.5 per nm², or 1/2 for each (1×1) cell of the unreconstructed face", "r²SCAN+rVV10": -0.54, "RPBE": -0.45, "rev-vdW-DF2": -0.33}, {"member": "9.8 per nm², or 3/4 for each (1×1) cell of the unreconstructed face", "r²SCAN+rVV10": -0.02, "RPBE": 0.04, "rev-vdW-DF2": 0.16}, {"member": "13.0 per nm², or 1 for each (1×1) cell of the unreconstructed face", "r²SCAN+rVV10": 0.03, "RPBE": 0.08, "rev-vdW-DF2": 0.2}, {"member": "19.6 per nm², or 3/2 for each (1×1) cell of the unreconstructed face", "r²SCAN+rVV10": -0.21, "RPBE": -0.16, "rev-vdW-DF2": -0.03}, {"member": "26.1 per nm², or 2 for each (1×1) cell of the unreconstructed face", "r²SCAN+rVV10": 0.04, "RPBE": 0.06, "rev-vdW-DF2": 0.18}], "agreement": {"margin": 0.03, "all methods": {"on_each_member's_sign": {"agree": 5, "disagree": 0, "too_close_to_tell": 3}, "on_each_pair's_order": {"agree": 25, "disagree": 0, "too_close_to_tell": 3}}, "RPBE against r²SCAN+rVV10": {"on_each_member's_sign": {"agree": 6, "disagree": 0, "too_close_to_tell": 2}, "on_each_pair's_order": {"agree": 26, "disagree": 0, "too_close_to_tell": 2}, "mean_difference": 0.0488, "mean_absolute_difference_as_percent_of_the_mean_size": 24.2, "mean_absolute_difference_in_changes_between_members_as_percent_of_their_mean_size": 11.2}, "rev-vdW-DF2 against r²SCAN+rVV10": {"on_each_member's_sign": {"agree": 5, "disagree": 0, "too_close_to_tell": 3}, "on_each_pair's_order": {"agree": 25, "disagree": 0, "too_close_to_tell": 3}, "mean_difference": 0.146, "mean_absolute_difference_as_percent_of_the_mean_size": 72.7, "mean_absolute_difference_in_changes_between_members_as_percent_of_their_mean_size": 23.9}}}, {"quantity": "the energy to take off Nb(g), in eV", "methods_and_checks": ["r²SCAN+rVV10. Each value is one local removal from the lowest structure that a search found, with ligands from within 5 Å. What stays behind was only relaxed, so a value is an upper bound, and can jump by several eV between members with the atom that was within reach and how well its hole heals. All the methods share those structures, so their agreement doesn't make such a jump a trend in etching. None has been checked against a measurement. RPBE and rev-vdW-DF2 are single points on the r²SCAN+rVV10 structures and lattice, and of those only rev-vdW-DF2 has dispersion. The cell keeps the untreated lattice, so a modified layer can be strained. Energies have no zero-point, thermal or spin–orbit terms, and none is a barrier."], "members": [{"member": "1.1 per nm², or 1/12 for each (1×1) cell of the unreconstructed face", "note": "Bonds cut: 6 Nb–Nb and 1 Nb–O.", "r²SCAN+rVV10": 7.81, "RPBE": 7.28, "rev-vdW-DF2": 8.35}, {"member": "3.3 per nm², or 1/4 for each (1×1) cell of the unreconstructed face", "note": "Bonds cut: 6 Nb–Nb and 1 Nb–O.", "r²SCAN+rVV10": 8.15, "RPBE": 7.59, "rev-vdW-DF2": 8.64}, {"member": "4.3 per nm², or 1/3 for each (1×1) cell of the unreconstructed face", "note": "Bonds cut: 6 Nb–Nb and 1 Nb–O.", "r²SCAN+rVV10": 7.45, "RPBE": 7.08, "rev-vdW-DF2": 7.99}, {"member": "6.5 per nm², or 1/2 for each (1×1) cell of the unreconstructed face", "note": "Bonds cut: 6 Nb–Nb and 1 Nb–O.", "r²SCAN+rVV10": 7.36, "RPBE": 6.84, "rev-vdW-DF2": 7.97}, {"member": "9.8 per nm², or 3/4 for each (1×1) cell of the unreconstructed face", "note": "Bonds cut: 6 Nb–Nb and 2 Nb–O.", "r²SCAN+rVV10": 6.56, "RPBE": 5.93, "rev-vdW-DF2": 7.05}, {"member": "13.0 per nm², or 1 for each (1×1) cell of the unreconstructed face", "note": "Bonds cut: 6 Nb–Nb and 2 Nb–O.", "r²SCAN+rVV10": 6.78, "RPBE": 6.19, "rev-vdW-DF2": 7.32}, {"member": "19.6 per nm², or 3/2 for each (1×1) cell of the unreconstructed face", "note": "Bonds cut: 6 Nb–Nb and 5 Nb–O.", "r²SCAN+rVV10": 8.15, "RPBE": 7.07, "rev-vdW-DF2": 8.56}, {"member": "26.1 per nm², or 2 for each (1×1) cell of the unreconstructed face", "note": "Bonds cut: 5 Nb–O and 5 Nb–Nb.", "r²SCAN+rVV10": 9.0, "RPBE": 7.83, "rev-vdW-DF2": 9.4}], "agreement": {"margin": 0.03, "all methods": {"on_each_member's_sign": {"agree": 8, "disagree": 0}, "on_each_pair's_order": {"agree": 24, "disagree": 1, "too_close_to_tell": 3}}, "RPBE against r²SCAN+rVV10": {"on_each_member's_sign": {"agree": 8, "disagree": 0}, "on_each_pair's_order": {"agree": 25, "disagree": 1, "too_close_to_tell": 2}, "mean_difference": -0.681, "mean_absolute_difference_as_percent_of_the_mean_size": 8.9, "mean_absolute_difference_in_changes_between_members_as_percent_of_their_mean_size": 32.7}, "rev-vdW-DF2 against r²SCAN+rVV10": {"on_each_member's_sign": {"agree": 8, "disagree": 0}, "on_each_pair's_order": {"agree": 26, "disagree": 0, "too_close_to_tell": 2}, "mean_difference": 0.503, "mean_absolute_difference_as_percent_of_the_mean_size": 6.6, "mean_absolute_difference_in_changes_between_members_as_percent_of_their_mean_size": 8.7}}}, {"quantity": "the energy to take off NbO₂(g), in eV", "methods_and_checks": ["r²SCAN+rVV10. Each value is one local removal from the lowest structure that a search found, with ligands from within 5 Å. What stays behind was only relaxed, so a value is an upper bound, and can jump by several eV between members with the atom that was within reach and how well its hole heals. All the methods share those structures, so their agreement doesn't make such a jump a trend in etching. None has been checked against a measurement. RPBE and rev-vdW-DF2 are single points on the r²SCAN+rVV10 structures and lattice, and of those only rev-vdW-DF2 has dispersion. The cell keeps the untreated lattice, so a modified layer can be strained. Energies have no zero-point, thermal or spin–orbit terms, and none is a barrier."], "members": [{"member": "3.3 per nm², or 1/4 for each (1×1) cell of the unreconstructed face", "note": "Bonds cut: 6 Nb–Nb and 6 Nb–O. It had none of its 2 ligands, and took 2 from other atoms. With the rest in its lowest known form it would be 9.65 eV in r²SCAN+rVV10.", "r²SCAN+rVV10": 9.84, "RPBE": 7.7, "rev-vdW-DF2": 9.09}, {"member": "4.3 per nm², or 1/3 for each (1×1) cell of the unreconstructed face", "note": "Bonds cut: 6 Nb–Nb and 6 Nb–O. It had none of its 2 ligands, and took 2 from other atoms.", "r²SCAN+rVV10": 9.62, "RPBE": 7.5, "rev-vdW-DF2": 8.92}, {"member": "6.5 per nm², or 1/2 for each (1×1) cell of the unreconstructed face", "note": "Bonds cut: 6 Nb–Nb and 5 Nb–O. It had 1 of its 2 ligands, and took 1 from other atoms. With the rest in its lowest known form it would be 8.78 eV in r²SCAN+rVV10.", "r²SCAN+rVV10": 9.33, "RPBE": 7.19, "rev-vdW-DF2": 8.7}, {"member": "9.8 per nm², or 3/4 for each (1×1) cell of the unreconstructed face", "note": "Bonds cut: 6 Nb–Nb and 4 Nb–O. It had 2 of its 2 ligands already.", "r²SCAN+rVV10": 7.76, "RPBE": 5.49, "rev-vdW-DF2": 7.16}, {"member": "13.0 per nm², or 1 for each (1×1) cell of the unreconstructed face", "note": "Bonds cut: 7 Nb–Nb and 5 Nb–O. It had 2 of its 2 ligands already.", "r²SCAN+rVV10": 8.21, "RPBE": 5.91, "rev-vdW-DF2": 7.51}, {"member": "19.6 per nm², or 3/2 for each (1×1) cell of the unreconstructed face", "note": "Bonds cut: 7 Nb–O and 6 Nb–Nb. It had 2 of its 2 ligands already.", "r²SCAN+rVV10": 10.19, "RPBE": 7.58, "rev-vdW-DF2": 9.52}, {"member": "26.1 per nm², or 2 for each (1×1) cell of the unreconstructed face", "note": "Bonds cut: 5 Nb–Nb and 7 Nb–O. It had 2 of its 2 ligands already.", "r²SCAN+rVV10": 10.43, "RPBE": 7.9, "rev-vdW-DF2": 9.82}], "agreement": {"margin": 0.03, "all methods": {"on_each_member's_sign": {"agree": 7, "disagree": 0}, "on_each_pair's_order": {"agree": 20, "disagree": 1}}, "RPBE against r²SCAN+rVV10": {"on_each_member's_sign": {"agree": 7, "disagree": 0}, "on_each_pair's_order": {"agree": 20, "disagree": 1}, "mean_difference": -2.3, "mean_absolute_difference_as_percent_of_the_mean_size": 24.6, "mean_absolute_difference_in_changes_between_members_as_percent_of_their_mean_size": 19.3}, "rev-vdW-DF2 against r²SCAN+rVV10": {"on_each_member's_sign": {"agree": 7, "disagree": 0}, "on_each_pair's_order": {"agree": 21, "disagree": 0}, "mean_difference": -0.666, "mean_absolute_difference_as_percent_of_the_mean_size": 7.1, "mean_absolute_difference_in_changes_between_members_as_percent_of_their_mean_size": 5.6}}}]}